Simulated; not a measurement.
{"formula": "V5Mn4Pd", "space_group": "P4/mmm", "property": "optical response and colour of a metal", "method": {"name": "r²SCAN", "program": "dft", "known_error": "In our tests on 21 metals, its reflectance near 633 nm missed the measured one by 4 percentage points in the median, but by 19 to 28 in copper, TiN and AuAl₂, and in an earlier test by 38 in VN."}, "notes": ["The spectrum is that of independent particles, without local fields or spin–orbit coupling. The free electrons' damping isn't calculated, but taken as 0.1 eV. The transitions between bands are smeared by 0.1 eV, and their lifetimes, which would smooth peaks and dips, are left out.", "A reflectance is a flat surface's at normal incidence, and the colour is that of its mirror reflection in daylight. They and ε are means over polarisations. The film is free-standing and has that mean ε, and the sunlight is AM1.5G. The sphere is far smaller than the wavelength, and a value for a range is a mean over photon energy. The dip is the lowest clear local minimum from 390 to 750 nm, and its place is only rough.", "These are the figures of the magnetic order that is given, and can change much with that order. The plasma energy and colour can be far off if the moments are false.", "The lowest plasmon is taken as the first energy at which ε₁ rises through zero with an ε₂ under 2, or under 5 if that zero is sharp. The strongest peak of energy loss can lie far higher. Over 8 eV ε₁ often grazes zero, so the plasmon can be many eV wide, and another zero could have counted. Its energy hasn't been tested against measurement.", "The remaining notes are on the crystal's structure and ground state.", "r²SCAN can give a metal moments that are too large, or that the real one lacks, and can choose the wrong order.", "r²SCAN's large moments on V made several metals' volumes over 5% too large in our tests."], "structure": {"cell": {"a": 2.968, "c": 15.441}, "sites": [["V", "1a", 0, 0, 0], ["V", "2g", 0, 0, 0.1943], ["V", "2g", 0, 0, 0.3879], ["Mn", "2h", 0.5, 0.5, 0.0968], ["Mn", "2h", 0.5, 0.5, 0.2905], ["Pd", "1d", 0.5, 0.5, 0.5]], "relaxed_in": "r²SCAN", "starting_structure": "a calculated one from the Alexandria database"}, "values": {"unscreened_plasma_energy_of_free_electrons_eV": 4.28, "polarisation_of_plasmon_and_onset": "none, as they are those of the mean ε", "lowest_plasmon_eV": 11.67, "interband_onset_eV": null, "reflectance_percent": {"450 nm": 50, "550 nm": 49, "633 nm": 52, "650 nm": 52}, "permittivity_at_633_nm": {"ε1": 2.2, "ε2": 20}, "dip_in_reflectance": {"wavelength_nm": 510, "reflectance_percent": 47}, "interband_ε2": {"0.5 eV": 77, "0.75 eV": 36, "1 eV": 25, "1.25 eV": 22, "1.5 eV": 20, "2 eV": 19, "3 eV": 19, "5 eV": 9.8}, "colour_CIELAB": {"L*": 76, "a*": 3, "b*": 0, "C*": 3}, "sunlight_absorbed_by_an_opaque_piece_percent": 43, "daylight_through_a_10_nm_film_percent": 25, "width_of_hyperbolic_range_eV": 0.0, "absorption_of_a_small_sphere_in_water_um2_per_um3": {"400 to 700 nm": 12, "700 to 1350 nm": 6.0}, "mean_interband_ε2_from_800_to_2500_nm": 32}, "ground_state": {"method": "r²SCAN", "program": "dft", "energy_above_hull_meV_per_atom": 64, "magnetic_order": "ferrimagnetic"}, "notes_on_the_results": {"notes": ["The free electrons' plasma energy is 4.28 eV (4.2 across c and 4.4 along c). The mean ε₁ first rises through zero at 1.43 eV, but with an ε₂ of 21 that is too damped to count as a plasmon. The lowest zero that is sharp, or has little loss, is the plasmon at 11.67 eV.", "The mean ε₂ of the transitions between bands is already over 1 at 0.3 eV, the lowest energy that is looked at, so no onset is given. A clear window, in which it stays under 1 just above the plasmon, is looked for only where the plasmon lies under 5 eV.", "At 633 nm, depending on the polarisation, it reflects 53% across c and 49% along c, a contrast of 3 points by the unrounded values.", "The absorption of a small sphere of it in water has no strong, clear peak between 0.5 and 5 eV, but rises to 50 μm² per μm³ by 5 eV. The sphere's plasmon needs ε₁ near −3.5 and a small ε₂.", "From 1.39 eV to 1.49 eV, ε₁ is negative for one polarisation and positive for another, and that is the widest of several such stretches. But to count as hyperbolic it has to be larger in size than ε₂ in both, and no such range is 0.05 eV wide. Within that stretch it comes nearest at 1.45 eV, where ε is 1.8 + 22i across c and −1.4 + 18i along c."]}, "run_times": {"this_property": ["r²SCAN single point with independent-particle optics (10 atoms, 676 k-points, 338-point k-mesh for the optics, 167 bands, k·p interpolation between the k-points, spin-polarised): 84 s on 16 vCPUs (Intel Xeon)."]}}